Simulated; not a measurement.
{"formula": "CsReO2Cl4", "space_group": "P2_1/c", "property": "electric field gradients and quadrupole couplings", "method": {"name": "r²SCAN", "program": "dft", "known_error": "In our tests on 74 crystals, 83 quadrupole couplings of various elements lay typically 10% from the measured ones, and within 25% four times in five, though small ones can be far off."}, "notes": ["The gradients are for atoms at rest. Vzz is the tensor's principal value of largest size. A coupling is the size of eQVzz/h, for the isotope's tabulated quadrupole moment Q (Stone, IAEA, INDC(NDS)-0833, 2021). A site's number counts its element's sites in the structure's order. The gradients are calculated with harder PAW data than usual, which can change the gradients at elements other than Re by about a tenth.", "Spin–orbit coupling is left out, which can move the gradients at and beside Re. In our tests it moved some heavy elements' by next to nothing, and Bi's in Bi₂Se₃ by over half.", "The remaining notes are on the crystal's structure and ground state.", "The gap of a halide in r²SCAN is typically 25 to 35% too narrow, by our tests."], "caution": "Some of these results are doubtful; see the notes after them.", "values": {"sites": {"Cs": {"Vzz_1e21_V_per_m2": 3.46, "asymmetry": 0.84, "isotope": "133Cs", "quadrupole_coupling_size_MHz": 0.287, "highest_NQR_line_MHz": 0.057}, "Re": {"Vzz_1e21_V_per_m2": 27.8, "asymmetry": 0.81, "Vzz_axis": "at 89° to its shortest bond (to O)", "isotope": "187Re", "quadrupole_coupling_size_MHz": 1304, "highest_NQR_line_MHz": 356}, "O1": {"Vzz_1e21_V_per_m2": 8.03, "asymmetry": 0.25, "isotope": "17O", "quadrupole_coupling_size_MHz": 4.97, "highest_NQR_line_MHz": 1.47}, "O2": {"Vzz_1e21_V_per_m2": 8.03, "asymmetry": 0.22, "isotope": "17O", "quadrupole_coupling_size_MHz": 4.97, "highest_NQR_line_MHz": 1.48}, "Cl1": {"Vzz_1e21_V_per_m2": 13.3, "asymmetry": 0.21, "isotope": "35Cl", "quadrupole_coupling_size_MHz": 26.2, "highest_NQR_line_MHz": 13.2}, "Cl2": {"Vzz_1e21_V_per_m2": 20.4, "asymmetry": 0.14, "isotope": "35Cl", "quadrupole_coupling_size_MHz": 40.3, "highest_NQR_line_MHz": 20.2}, "Cl3": {"Vzz_1e21_V_per_m2": 13.2, "asymmetry": 0.17, "isotope": "35Cl", "quadrupole_coupling_size_MHz": 26.0, "highest_NQR_line_MHz": 13.1}, "Cl4": {"Vzz_1e21_V_per_m2": 20.6, "asymmetry": 0.19, "isotope": "35Cl", "quadrupole_coupling_size_MHz": 40.7, "highest_NQR_line_MHz": 20.5}}}, "structure": {"cell": {"a": 6.742, "b": 10.519, "c": 11.924, "beta": 90.5}, "sites": [["Cs", "4e", 0.1854, 0.1132, 0.1501], ["Re", "4e", 0.3169, 0.6898, 0.053], ["O", "4e", 0.2749, 0.5704, 0.145], ["O", "4e", 0.4659, 0.1497, 0.5079], ["Cl", "4e", 0.0013, 0.7108, 0.6184], ["Cl", "4e", 0.1201, 0.6049, 0.9122], ["Cl", "4e", 0.3153, 0.6145, 0.4347], ["Cl", "4e", 0.4676, 0.6802, 0.6864]], "relaxed_in": "r²SCAN", "starting_structure": "a measured one from the Crystallography Open Database"}, "ground_state": {"method": "r²SCAN", "program": "dft", "energy_above_hull_meV_per_atom": 0, "magnetic_order": "none"}, "notes_on_the_results": {"notes": ["By Löwdin's projections, Re's d orbitals hold 4.76 electrons, and dxy + dx²−y² − (dxz + dyz)/2 − dz² is −0.04, with z along the axis of Vzz. These counts move charge from anions to cations, so they compare only between sites with like neighbours, and to about 0.03 electron. A positive imbalance makes Vzz more positive, but uneven p orbitals, which aren't counted, often outweigh it.", "Where the asymmetry is near 1, Vzz's sign and axis say little.", "The remaining notes are on the crystal's structure and ground state.", "Its volume ends 6% larger than in the measured structure from which it began, which is beyond the usual error."]}, "run_times": {"this_property": ["r²SCAN single point with electric field gradients (32 atoms, 54 k-points, 800 eV cutoff): 70 s on 16 vCPUs (AMD EPYC).", "r²SCAN single point (32 atoms, 54 k-points): 36 s on 16 vCPUs (AMD EPYC).", "Together these used 28 vCPU-minutes."]}}